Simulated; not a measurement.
{"formula": "VCo6Al5", "space_group": "Cmmm", "property": "magnetocrystalline anisotropy and orbital moments", "method": {"name": "r²SCAN with spin–orbit coupling, in the projected form, by second variation, summed by tetrahedra, without the spins' canting", "program": "dft", "known_error": "On 20 ferromagnetic metals in our tests, given their measured structures and orders, it had the measured easy direction for 16 and the anisotropy constant within a factor of two for 10, but another order can reverse its sign. r²SCAN has no unique form for spins that can tilt. On 60 random magnets with small cells, in the DFT code but with smearing, older PAW data and coarser k-meshes, the spin–orbit part in its multicollinear form, which we trust less, differed from the projected form's by a median of 21%, and had the other sign for 6."}, "notes": ["The anisotropy is for 0 K, and includes the dipolar energy. We haven't tested the orbital moments against measurements.", "The remaining notes are on the crystal's structure and ground state.", "r²SCAN puts the magnetic metals Cr, Fe and Co too low in energy beside many of their compounds, so one that has been made can seem unstable, most of all where that element is among its competing phases.", "r²SCAN can give a metal moments that are too large, or that the real one lacks, and can choose the wrong order."], "values": {"anisotropy_constant_MJ_per_m3": 0.057, "anisotropy_energy_meV_per_magnetic_atom": 0.0082, "easy_axis": "b", "hard_axis": "c", "direction_is_clear_of_the_k_point_error": false, "orbital_moments_μB": {"spins along b": {"Co1": 0.029, "Co2": 0.028}, "spins along a": {"Co1": 0.03, "Co2": 0.028}}}, "structure": {"cell": {"a": 4.061, "b": 12.197, "c": 5.583}, "sites": [["V", "2a", 0, 0, 0], ["Co", "4l", 0, 0.5, 0.2442], ["Co", "8n", 0, 0.1641, 0.248], ["Al", "2d", 0, 0, 0.5], ["Al", "4i", 0, 0.3317, 0], ["Al", "4j", 0, 0.3328, 0.5]], "relaxed_in": "r²SCAN", "starting_structure": "a calculated one from the Alexandria database"}, "ground_state": {"method": "r²SCAN", "program": "dft", "energy_above_hull_meV_per_atom": 13, "magnetic_order": "antiferromagnetic"}, "notes_on_the_results": {"notes": ["In the calculated order, spins are opposed in all of the Co1–Co1 pairs at 2.73 Å and in all of the Co2–Co2 pairs at 2.77 Å. An element's sites are numbered as they come in the structure. The real crystal's pattern can be another.", "Spin–orbit coupling is added to the collinear state by second variation. In r²SCAN the spin moments within atomic spheres are Co1 ±0.90, Co2 ±0.84 μB.", "The easiest direction comes out as b. Spins along a cost 0.0082 meV per magnetic atom more, and along c, the hardest, 0.0445. The barrier between the first two is K = 0.057 MJ/m³, to within about 0.068 from the k-points and how they are summed. K is too near its error, so which direction is easier isn't settled.", "In meV per magnetic atom, the energy along a less that along b is made of +0.0057 from spin–orbit coupling in second variation with smearing, +0.0025 from removing the smearing and +0.0000 from the dipolar fields between the atoms (without a sample's shape). Half the change in each element's spin–orbit energy is V +0.0008, Co +0.0055, Al +0.0001. That splits what two elements cause together equally between them, and would add up to the first part if second order were exact.", "Orbital moments are means over a site's atoms, projected on orthogonalised (Löwdin) atomic orbitals, in second variation, and positive where parallel to the atom's spin.", "The dipolar part is summed over the spin density of the run without spin–orbit coupling. It leaves out each atom's field on itself, taking an atom to be all the points that lie nearest to it.", "In its projected form, r²SCAN sees the spin density only along the direction that is being tested, so a tilt of the spins away from that direction has no exchange field. Symmetry lets the spins cant when they lie along some of these directions. The projected form leaves out the energy of that canting, which can exceed the whole anisotropy, and reverse its sign.", "The finest k-mesh has 8,748 points. The directions' energies are summed on it by tetrahedra, which have no smearing but converge more slowly with the k-mesh. The density, the spin and orbital moments and the elements' shares have a Gaussian smearing of 0.1 eV. The PAW data and the cutoff, of 561 eV, are the defaults of the DFT code."]}, "run_times": {"this_property": ["r²SCAN single point (12 atoms, 324 k-points, spin-polarised): 64 s on 4 vCPUs (Intel Xeon).", "NumPy and SciPy, dipolar sum over the spin density: 9 s on 4 vCPUs (Intel Xeon).", "r²SCAN single point with force-theorem magnetic anisotropy, continued from the converged state, 2 runs (12 atoms, 324 k-points, spin-polarised): 9.0 min (2,592-point k-mesh for the non-self-consistent bands) and 22 min (8,748-point k-mesh for the non-self-consistent bands) on 4 vCPUs (Intel Xeon).", "Together these used 2.1 vCPU-hours."]}}